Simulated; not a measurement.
{"formula": "CaMnSi", "space_group": "P4/nmm", "property": "Bader charges", "method": {"name": "r²SCAN, with Bader's analysis of the density", "program": "our DFT code", "known_error": "In our tests on over 100 crystals, our DFT code's and VASP's mean charges of an element differed by 0.01 e in the median, and by about 0.3 e at most, in perchlorates, where our DFT code's match a calculation with all the electrons."}, "notes": ["A Bader charge is not an oxidation state: in a salt it's usually smaller, and in an alloy it also counts how the atoms share the space.", "Our own script averages the atoms' charges, and gives any maximum of the density on a bond between two like atoms of a non-metal or metalloid to those atoms.", "The remaining notes are on the crystal's structure and ground state.", "r²SCAN can choose the wrong magnetic order, or give one to a crystal that really has none."], "caution": "The crystal's structure or ground state is in some doubt; see the notes after the results.", "structure": {"origin_choice": 2, "cell": {"a": 4.197, "c": 7.06}, "sites": [["Ca", "2c", 0.25, 0.25, 0.3326], ["Mn", "2a", 0.75, 0.25, 0], ["Si", "2c", 0.25, 0.25, 0.7908]], "relaxed_in": "r²SCAN", "starting_structure": "a measured one from the Crystallography Open Database"}, "values": {"mean_charges_e": {"Ca": 1.35, "Mn": 0.38, "Si": -1.74}, "mean_basin_volumes_Å3": {"Ca": 14.9, "Mn": 14.8, "Si": 32.5}}, "ground_state": {"method": "r²SCAN", "program": "our DFT code", "energy_above_hull_meV_per_atom": 0, "magnetic_order": "antiferromagnetic"}, "notes_on_the_results": {"notes": ["The remaining notes are on the crystal's structure and ground state.", "Calculated moments can open a gap as narrow as this crystal's in one that is really a metal, as r²SCAN's do in TaSe₂, though a real gap may also be wider."]}, "run_times": {"this_property": ["Our DFT code, r²SCAN single point with Bader charges (12 atoms, 243 k-points, spin-polarised): 28 s on 4 vCPUs (AMD EPYC)."]}}